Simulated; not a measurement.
{"material": "amorphous SiO₂/largely crystalline HfO₂ with an oxide layer of 75% P and 25% Al", "family": "dipole layers between amorphous silica and largely crystalline hafnia", "design": {"dopant": "P", "codopant": "Al", "share": 25}, "added_cations_1e14_per_cm2": {"Al": 1.81, "P": 5.44}, "method": "Learned potentials made this structure. NEP89 quenched the two films, and PET-MAD relaxed them, and then, with every mass set to 25 u, melted the middle of the stack at 5000 K, held it at 3200 K for 4.5 ps, cooled it to 1400 K in 9 ps and then to 100 K, and relaxed it. r²SCAN at 500 eV (PAW, Γ point, dipole correction) then relaxed it for up to 12 steps, towards 0.12 eV/Å. Atoms tagged 0 stayed where the potentials put them, and those tagged 2 moved as one body. The undoped stacks' and crystalline oxides' values were calculated beforehand in the DFT code, with the same PAW files. A threshold shift is the vacuum step of a blank, which is the same stack with a layer of HfO₂, less this stack's. In trials with P alone, no chain of bonds joined the silica to the hafnia in 3 of 16 cells. The shift of such a cell is that of two separate faces with the oxide between them, and not of a bonded gate stack.", "check_against_measurements": "This method missed its check: for six elements, differences between mean shifts were 0.32 V off, where 0.25 was allowed and predicting no change gives 0.44. That supports a large change's direction, and not its size. The other quantities are unchecked. Measured with Al alone, in other stacks: +40 mV for each 10¹⁴/cm² (Suarez-Segovia et al., IEEE Electron Device Letters), and +0.12 V for 0.56 nm of its oxide (Zheng et al., IEEE Transactions on Electron Devices, 2022). No measured shift was compared for P.", "limits": "There is no silicon channel, gate metal or fixed charge, and the layer was put at the interface by hand. The potentials have no explicit long-range electrostatics. PET-MAD's energies favour large dipoles more than r²SCAN's do, so it probably exaggerates differences between layers. The slab's free faces can set its gap. The melt's height is fixed by an assumed volume for each oxide, which the added thickness mostly repeats.", "note": "This is one small glass. Its step scatters from glass to glass by 0.6 to 1.2 V, depending on the layer, so only the mean of many is a prediction. A state's shares are as the DFT code divides it among the atoms, and another division would give other shares.", "zero_of_the_shifts": "The blank only adds HfO₂ to HfO₂, which should shift nothing, yet its vacuum step lies 0.26 ± 0.05 V from that of the stack with no layer, for an unknown cause. So the zero of these shifts is unsure by about that much, and those from the blank were mostly more negative than the measured ones.", "threshold_shift_of_all_cells_V": {"mean": -0.291, "standard_error": 0.093, "cells": 126, "mean_from_the_stack_with_no_layer": -0.027}, "r2SCAN": {"vacuum_step_hafnia_less_silica_eV": -0.932, "slab_gap_eV": 3.869, "highest_filled_state_shares": {"O": 0.95, "Si": 0.0, "Hf": 0.0, "P": 0.04, "Al": 0.0}, "lowest_empty_state_shares": {"O": 0.39, "Si": 0.0, "Hf": 0.61, "P": 0.0, "Al": 0.0}, "threshold_shift_V": -0.298, "largest_force_left_eV_per_angstrom": 0.088, "dopants": {"Al": {"effective_coordination_number": 3.48, "oxygen_bond_angstrom": 1.735, "share_of_its_oxygens_on_Si": 0.29, "share_of_its_oxygens_on_Hf": 0.57}, "P": {"effective_coordination_number": 3.78, "oxygen_bond_angstrom": 1.526, "share_of_its_oxygens_on_Si": 0.2, "share_of_its_oxygens_on_Hf": 0.45}}, "Si_O_Si_bridges": 43, "oxygens_on_one_Si": 10, "O_O_bonds": 0}, "structure_from_the_learned_potentials": {"cell_angstrom": [10.5, 10.5, 30.0], "elements": "O Si O O Si Si O O O O O Si O Si O Si O O Si O O O O Si Si O Si O Si O Si O O O Si Si O O Si O O O Si O Si O Si Si Si O O O Si Si O O O Si O O O O O O O Si O O O O O O O O O Hf Hf O O O O O O O O Hf O O O O O O O Hf O O O O O O Hf Hf O O O O Hf O Hf Hf O O O Hf Hf O O O O Hf O O O Hf O Hf O O O Hf Hf Hf O Hf O Hf O Hf Hf Hf Hf O O Hf O O O O O O O O P P Al O P P O O O O O O O P P Al O O", "tags": "10000011001001100010110110111100101010111001000100110000111000100000101021221112222212211222121221111221111112211112122111212222222222111122111111111111111111111111111111", "positions_angstrom": [[8.293, 9.407, 9.732], [5.124, 1.172, 6.338], [5.323, 3.706, 8.676], [8.865, 1.651, 6.041], [7.66, 2.62, 6.56], [10.136, 1.412, 7.011], [9.861, 4.465, 12.603], [4.051, 0.363, 10.428], [8.237, 4.099, 6.308], [4.528, 6.225, 8.682], [0.198, 6.863, 12.742], [8.641, 9.618, 8.168], [7.549, 8.554, 5.316], [4.667, 1.496, 11.394], [3.459, 2.557, 11.67], [0.167, 6.698, 8.702], [8.772, 8.165, 7.466], [3.753, 8.69, 9.143], [2.989, 10.058, 9.548], [9.89, 0.076, 7.89], [9.069, 3.356, 10.522], [5.153, 0.932, 12.807], [0.75, 8.021, 7.906], [9.879, 7.638, 11.568], [0.672, 5.346, 12.944], [2.434, 0.303, 8.202], [7.343, 8.529, 10.768], [8.307, 7.367, 11.387], [2.47, 3.677, 11.081], [3.299, 4.528, 10.049], [5.025, 7.752, 8.727], [9.002, 6.321, 5.498], [5.958, 1.978, 10.468], [10.246, 2.674, 8.04], [0.428, 0.001, 11.331], [6.013, 2.256, 8.873], [10.08, 9.212, 11.782], [3.163, 4.462, 7.279], [10.303, 2.513, 9.713], [0.606, 0.804, 12.745], [6.814, 9.386, 12.01], [3.552, 1.296, 5.958], [1.809, 5.321, 6.976], [1.726, 9.911, 10.572], [9.44, 5.14, 6.526], [1.423, 5.681, 8.53], [2.34, 0.419, 6.592], [10.058, 1.452, 13.821], [8.935, 7.883, 5.858], [7.305, 10.165, 7.444], [1.91, 4.745, 12.156], [9.032, 0.456, 14.594], [4.047, 4.688, 8.671], [1.264, 8.144, 6.357], [5.156, 1.198, 7.976], [0.493, 4.634, 6.256], [6.16, 7.909, 9.867], [8.835, 0.168, 16.209], [10.159, 1.016, 10.305], [9.471, 5.82, 8.004], [0.996, 1.225, 6.186], [10.416, 8.448, 5.453], [0.305, 2.369, 14.878], [2.024, 6.709, 6.11], [6.22, 2.295, 5.848], [6.49, 9.203, 6.395], [7.465, 2.416, 8.164], [5.609, 8.139, 7.251], [0.038, 7.065, 10.222], [2.268, 9.375, 6.07], [1.192, 3.062, 10.288], [5.518, 10.246, 5.661], [4.428, 5.017, 24.634], [0.69, 9.773, 18.836], [6.912, 10.266, 22.866], [8.387, 3.266, 24.253], [9.672, 6.887, 20.53], [5.639, 8.522, 21.0], [0.527, 3.533, 18.979], [1.662, 3.263, 22.867], [4.43, 8.515, 24.63], [6.909, 3.267, 22.87], [9.635, 3.275, 22.666], [4.43, 1.516, 24.631], [3.466, 8.787, 19.74], [5.797, 5.017, 23.16], [4.388, 10.268, 22.673], [7.667, 4.442, 14.839], [8.874, 7.667, 18.685], [1.662, 6.763, 22.869], [1.988, 1.511, 24.681], [9.682, 1.518, 24.619], [8.361, 0.004, 19.276], [0.549, 5.013, 23.152], [8.388, 8.513, 20.913], [7.242, 8.517, 24.682], [1.987, 5.011, 24.682], [10.498, 1.499, 20.975], [3.089, 4.917, 20.036], [5.461, 1.62, 21.14], [2.555, 10.424, 18.22], [0.552, 8.512, 23.15], [4.384, 6.768, 22.675], [5.53, 4.846, 20.94], [0.438, 8.452, 21.09], [1.856, 1.375, 17.205], [7.151, 1.444, 18.286], [7.091, 2.803, 16.67], [7.118, 8.701, 19.326], [0.552, 1.512, 23.149], [7.243, 1.515, 24.68], [3.718, 6.668, 18.1], [5.932, 10.455, 19.144], [9.871, 10.099, 20.509], [4.334, 3.203, 20.46], [1.988, 8.514, 24.681], [4.38, 7.932, 15.959], [6.911, 6.766, 22.871], [1.665, 10.264, 22.864], [0.395, 2.684, 16.905], [8.47, 5.198, 20.369], [6.114, 6.751, 19.32], [9.681, 5.018, 24.626], [9.699, 3.341, 20.498], [9.682, 8.515, 24.622], [8.388, 6.764, 24.254], [4.382, 3.271, 22.676], [9.635, 6.767, 22.665], [7.24, 5.016, 24.684], [3.133, 3.262, 24.26], [8.389, 10.264, 24.251], [5.8, 1.515, 23.159], [9.638, 10.267, 22.665], [3.135, 10.262, 24.257], [9.574, 9.269, 16.45], [6.848, 4.775, 19.278], [9.438, 1.347, 17.185], [4.343, 6.945, 20.195], [3.134, 6.762, 24.26], [5.8, 8.516, 23.159], [4.576, 10.327, 20.59], [5.57, 3.139, 18.929], [0.416, 5.022, 21.052], [0.041, 8.121, 17.697], [6.322, 8.536, 17.299], [5.824, 9.529, 14.933], [7.42, 4.157, 12.281], [7.196, 5.196, 17.286], [1.528, 4.499, 16.837], [2.667, 6.383, 15.8], [2.208, 8.459, 17.139], [6.773, 6.37, 13.502], [1.27, 5.64, 15.9], [8.775, 3.543, 12.046], [1.403, 5.021, 19.511], [8.942, 2.215, 12.794], [5.345, 9.187, 16.36], [6.583, 4.935, 13.7], [7.299, 0.258, 16.668], [8.104, 2.908, 19.388], [0.225, 6.653, 16.246], [4.36, 10.189, 16.962], [5.34, 4.173, 13.774], [3.265, 1.143, 19.717], [1.049, 5.105, 14.491], [3.263, 7.373, 16.865], [7.804, 4.109, 16.376], [6.026, 10.08, 13.324], [9.302, 4.049, 16.612], [0.695, 6.57, 19.036]]}, "structure_after_r2SCAN": {"cell_angstrom": [10.5, 10.5, 30.0], "elements": "O Si O O Si Si O O O O O Si O Si O Si O O Si O O O O Si Si O Si O Si O Si O O O Si Si O O Si O O O Si O Si O Si Si Si O O O Si Si O O O Si O O O O O O O Si O O O O O O O O O Hf Hf O O O O O O O O Hf O O O O O O O Hf O O O O O O Hf Hf O O O O Hf O Hf Hf O O O Hf Hf O O O O Hf O O O Hf O Hf O O O Hf Hf Hf O Hf O Hf O Hf Hf Hf Hf O O Hf O O O O O O O O P P Al O P P O O O O O O O P P Al O O", "tags": "10000011001001100010110110111100101010111001000100110000111000100000101021221112222212211222121221111221111112211112122111212222222222111122111111111111111111111111111111", "positions_angstrom": [[8.318, 9.381, 9.725], [5.124, 1.172, 6.338], [5.323, 3.706, 8.676], [8.865, 1.651, 6.041], [7.66, 2.62, 6.56], [10.136, 1.412, 7.011], [9.769, 4.597, 12.429], [3.995, 0.39, 10.428], [8.237, 4.099, 6.308], [4.528, 6.225, 8.682], [0.23, 6.895, 12.747], [8.641, 9.618, 8.168], [7.549, 8.554, 5.316], [4.644, 1.507, 11.39], [3.45, 2.578, 11.669], [0.167, 6.698, 8.702], [8.772, 8.165, 7.466], [3.753, 8.69, 9.143], [2.981, 10.046, 9.537], [9.89, 0.076, 7.89], [9.054, 3.328, 10.433], [5.112, 0.916, 12.792], [0.75, 8.021, 7.906], [9.874, 7.641, 11.577], [0.63, 5.349, 12.871], [2.434, 0.303, 8.202], [7.354, 8.515, 10.748], [8.298, 7.363, 11.419], [2.456, 3.669, 11.055], [3.284, 4.521, 10.029], [5.025, 7.752, 8.727], [9.002, 6.321, 5.498], [5.942, 1.961, 10.462], [10.246, 2.674, 8.04], [0.44, -0.035, 11.273], [6.013, 2.256, 8.873], [10.064, 9.216, 11.773], [3.163, 4.462, 7.279], [10.305, 2.485, 9.693], [0.711, 0.789, 12.647], [6.82, 9.43, 11.935], [3.552, 1.296, 5.958], [1.809, 5.321, 6.976], [1.702, 9.824, 10.511], [9.44, 5.14, 6.526], [1.423, 5.681, 8.53], [2.34, 0.419, 6.592], [10.163, 1.433, 13.715], [8.935, 7.883, 5.858], [7.305, 10.165, 7.444], [1.867, 4.762, 12.079], [9.121, 0.432, 14.441], [4.047, 4.688, 8.671], [1.264, 8.144, 6.357], [5.156, 1.198, 7.976], [0.493, 4.634, 6.256], [6.172, 7.894, 9.852], [8.921, 0.073, 16.038], [10.157, 0.986, 10.268], [9.471, 5.82, 8.004], [0.996, 1.225, 6.186], [10.416, 8.448, 5.453], [0.437, 2.328, 14.755], [2.024, 6.709, 6.11], [6.22, 2.295, 5.848], [6.49, 9.203, 6.395], [7.465, 2.416, 8.164], [5.609, 8.139, 7.251], [0.011, 7.055, 10.223], [2.268, 9.375, 6.07], [1.19, 3.026, 10.276], [5.518, 10.246, 5.661], [4.472, 4.877, 24.426], [0.737, 9.658, 18.645], [6.956, 10.125, 22.658], [8.431, 3.126, 24.045], [9.724, 6.75, 20.329], [5.679, 8.393, 20.79], [0.599, 3.391, 18.806], [1.706, 3.122, 22.659], [4.474, 8.374, 24.422], [6.953, 3.127, 22.663], [9.678, 3.134, 22.458], [4.474, 1.376, 24.423], [3.514, 8.654, 19.52], [5.841, 4.877, 22.953], [4.431, 10.128, 22.466], [7.703, 4.432, 14.68], [8.935, 7.559, 18.496], [1.706, 6.622, 22.662], [2.031, 1.37, 24.473], [9.726, 1.378, 24.411], [8.414, -0.126, 19.08], [0.592, 4.873, 22.944], [8.428, 8.368, 20.724], [7.286, 8.377, 24.474], [2.031, 4.87, 24.474], [10.548, 1.364, 20.772], [3.15, 4.807, 19.832], [5.507, 1.482, 20.931], [2.599, 10.296, 18.027], [0.596, 8.372, 22.942], [4.427, 6.628, 22.467], [5.591, 4.683, 20.744], [0.483, 8.315, 20.881], [1.917, 1.244, 17.002], [7.209, 1.326, 18.09], [7.181, 2.681, 16.444], [7.169, 8.576, 19.145], [0.596, 1.372, 22.942], [7.286, 1.375, 24.473], [3.738, 6.528, 17.877], [5.993, 10.328, 18.949], [9.92, 9.969, 20.306], [4.388, 3.057, 20.252], [2.031, 8.374, 24.473], [4.423, 7.804, 15.76], [6.955, 6.625, 22.663], [1.708, 10.123, 22.656], [0.473, 2.573, 16.775], [8.528, 5.058, 20.19], [6.152, 6.603, 19.13], [9.724, 4.878, 24.419], [9.756, 3.21, 20.308], [9.726, 8.374, 24.414], [8.432, 6.624, 24.046], [4.426, 3.131, 22.468], [9.679, 6.627, 22.457], [7.284, 4.875, 24.476], [3.177, 3.122, 24.052], [8.432, 10.124, 24.043], [5.843, 1.375, 22.951], [9.682, 10.126, 22.457], [3.178, 10.122, 24.049], [9.672, 9.176, 16.234], [6.907, 4.632, 19.107], [9.51, 1.245, 17.029], [4.38, 6.809, 19.967], [3.178, 6.622, 24.052], [5.844, 8.376, 22.951], [4.632, 10.19, 20.386], [5.641, 2.992, 18.73], [0.48, 4.89, 20.843], [0.087, 8.02, 17.512], [6.363, 8.391, 17.124], [5.865, 9.417, 14.795], [7.37, 4.028, 12.172], [7.268, 5.058, 17.133], [1.593, 4.422, 16.726], [2.677, 6.28, 15.571], [2.246, 8.34, 16.923], [6.458, 6.163, 13.322], [1.291, 5.525, 15.761], [8.773, 3.538, 11.952], [1.465, 4.902, 19.301], [9.072, 2.253, 12.716], [5.382, 9.048, 16.203], [6.497, 4.728, 13.597], [7.382, 0.124, 16.489], [8.169, 2.78, 19.191], [0.253, 6.546, 16.087], [4.397, 10.044, 16.804], [5.38, 3.802, 13.771], [3.316, 1.006, 19.511], [0.987, 4.951, 14.385], [3.293, 7.249, 16.649], [7.877, 4.003, 16.193], [6.027, 10.087, 13.25], [9.376, 3.949, 16.406], [0.748, 6.446, 18.84]]}, "run_times": ["melt and quench of 2 cells with the learned potential PET-MAD, 64 runs (170 atoms): 2,314 to 6,516 s each on 4 vCPUs (AMD EPYC, Intel Xeon).", "r²SCAN relaxation, 128 runs (170 atoms): 113 to 1,440 s each on 16 vCPUs (AMD EPYC, Intel Xeon).", "HSE06 single point, 3 runs (170 atoms): 576 to 967 s each on 16 vCPUs (AMD EPYC, Intel Xeon)."]}